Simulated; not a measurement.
{"material": "amorphous La₂Si₂O₇", "defect": "Ba in place of La", "method": "These results are calculated by density functional theory, in the hybrid HSE06 unless a key names another functional. The film is modelled by 6 periodic cells, with no surface, which were chosen from 8 for a low energy, a wide gap and few dangling bonds. First the learned potential PET-MAD-S 1.6 quenched them from the melt at about 70 K/ps, with springs to keep hot anions from pairing. r²SCAN then aged each by keeping whichever of over 100 local disturbances lowered it, and r²SCAN+rVV10 relaxed it to zero stress. Plain r²SCAN then relaxed its atoms once more. Each site is a random La atom of a cell. The film only relaxes about the defect, and isn't melted or annealed with it, so an impurity that was there during growth may be bonded otherwise. Our plane-wave PAW DFT code relaxed each charge at fixed volume and spin, first in r²SCAN (500 eV) from distorted starts and from the neighbouring charges' structures, and then in HSE06 (450 eV) from the best of those, at Γ. Spin–orbit coupling and zero-point motion are left out. Charged cells have Kumagai and Oba's correction, and vertical levels that of Gake et al., both in our own code, with the film's dielectric constants from perturbation theory in r²SCAN, at Γ in one to three of its cells.", "known_error": "In our tests, mostly on vacancies, H and main-group guests in oxides and nitrides, a site's thermodynamic level in HSE06 moved by 0.05 eV in VASP at the same structures (root mean square), by 0.2 in a cell four times as large, and by 0.2 with 60% more starts, which moved a mean of six sites by 0.1. Most hardly moved, and a few by 1 eV or more. Those starts moved HSE06's vertical levels by 0.4 eV, and formation energies in both HSE06 and r²SCAN by 0.2, apart from two sites in Si₃N₄. Where we compared them, HSE06's gaps of such cells lay from about 1.5 eV under measured ones (SiO₂ and AlN) to about 1 over (Nb₂O₅), so whether a level near an edge is in a real film's gap isn't settled.", "check_against_measurements": "In HSE06, eleven vertical levels in amorphous oxides were 0.9 eV from measured absorption, photoemission and detrapping energies (root mean square), which misses our bar of 0.6, though an absorption also has the attraction that these leave out. The error in a change was 1.2 eV, against 2.1 for predicting none. HSE06's thermodynamic levels in two silicate glasses failed against redox potentials in melts: under 80% of pairs were in order, and changes were worse than predicting none. A melt compensates each charge and these cells don't, and the errors follow the defect's charge, by about 1 eV for each unit.", "definitions": "A level is the Fermi level at which two relaxed charges are equal in energy, whatever barrier lies between them. A vertical level keeps the atoms of its first charge, and has no attraction between electron and hole. Each method's edges are its own highest filled and lowest empty levels of the same cell with nothing added. They can be tail states, and they and the film's own traps can lie on the miscoordinated atoms that a fast quench leaves. U is the level at which a charge gains an electron less that at which it loses one. It is given only at sites where every carrier is on or beside the defect, and the spin on the Ba changes in both steps with no bond between anions made or broken, so its mean needn't be the difference of the mean levels. A carrier counts as spread if under about half of it lies in a sphere of 15 atoms' volume. So small a cell can't hold a shallow, hydrogen-like state. A state with no unpaired electron is spin-restricted. Each method has its own state of each charge, which is the lowest that it found, except that one with a spread carrier has to be 0.7 eV lower to count, and one with a carrier trapped elsewhere 0.5 eV. Charges that weren't tried can be lower, as the film itself can trap further carriers. A bond is any contact within 0.45 Å of the covalent radii's sum that no third atom bridges at over 80°. Formation energies have the Fermi level at the method's own valence edge, and exchange atoms with bcc Ba and double hcp La. They leave out what the glass itself gained, where undoing the defect shows a gain. If the Ba held all the change, its formal valence would be the charge plus 3. An atom's spin or share is that in its Voronoi cell.", "charges_tried": ["0", "−1"], "site": "5 of 6", "place_angstrom": [8.87, 5.41, 3.88], "bonds_of_the_La_that_was_there_in_r2scan": "O at 2.25, O at 2.45, O at 2.46, O at 2.56, O at 2.57, O at 2.57, O at 2.65 Å", "the_host_cells_atoms_by_number_of_bonds_in_r2scan": {"La": {"7": 4, "8": 13, "9": 3}, "O": {"2": 2, "3": 37, "4": 31}, "Si": {"4": 20}}, "structure_before_relaxing_made_from_the_r2scan_host": {"lattice_angstrom": [[11.786, 0.058, 0.11], [0.051, 11.281, -0.24], [0.107, -0.241, 11.636]], "positions_angstrom": {"La1": [4.78, 4.21, 3.66], "La2": [4.64, 8.33, 8.77], "La3": [4.33, 10.48, 3.99], "La4": [0.31, 7.92, 4.21], "La5": [5.18, 3.74, 9.41], "La6": [7.48, 11.22, 8.01], "La7": [5.59, -0.11, 11.48], "La8": [0.71, 4.44, 2.29], "La9": [8.58, 6.7, 8.09], "La10": [9.68, 0.58, 11.57], "La11": [11.52, 8.8, 8.54], "La12": [2.45, 5.19, 6.98], "La13": [11.77, 4.0, 9.86], "La14": [10.41, 7.96, 0.88], "La15": [6.3, 6.34, 0.72], "La16": [2.99, 0.35, 8.51], "La17": [12.07, 11.17, 2.31], "La18": [8.49, 3.2, 6.7], "La19": [7.99, 10.57, 2.6], "O20": [4.79, 10.36, 1.65], "O21": [6.49, 4.02, 1.76], "O22": [2.78, 7.4, 10.29], "O23": [6.23, 8.9, 3.96], "O24": [8.56, 5.87, 1.37], "O25": [8.06, 9.65, 6.59], "O26": [0.55, 6.13, 5.84], "O27": [2.44, 9.76, 0.33], "O28": [11.92, 0.78, 7.49], "O29": [6.97, 8.13, 9.32], "O30": [4.5, 5.45, 10.89], "O31": [4.48, 1.74, 5.13], "O32": [2.77, 1.44, 0.52], "O33": [9.53, 3.14, 4.54], "O34": [11.97, 8.89, 2.26], "O35": [10.41, 8.49, 6.34], "O36": [2.8, 3.29, 2.46], "O37": [3.59, 2.59, 7.53], "O38": [2.21, 9.66, 9.34], "O39": [0.2, 4.15, 7.41], "O40": [1.77, 1.69, 9.85], "O41": [11.02, 6.5, 8.27], "O42": [6.56, 6.21, 3.85], "O43": [0.2, 0.73, 0.2], "O44": [4.75, 5.94, 8.18], "O45": [3.5, 8.15, 1.96], "O46": [9.35, 1.18, 7.39], "O47": [9.44, 8.17, 9.94], "O48": [12.16, 8.43, 10.85], "O49": [7.64, 8.42, 0.37], "O50": [4.57, 5.13, 5.78], "O51": [6.71, 3.13, 4.75], "O52": [9.6, 1.11, 2.65], "O53": [2.24, 4.91, 9.64], "O54": [4.41, 5.82, 2.05], "O55": [9.76, 5.34, 6.28], "O56": [11.77, 2.39, 3.24], "O57": [9.77, 10.25, 0.97], "O58": [2.67, 7.62, 7.2], "O59": [8.24, 7.52, 5.2], "O60": [10.84, 5.45, 0.23], "O61": [4.05, 9.81, 6.74], "O62": [7.81, 10.37, 10.43], "O63": [10.66, 1.94, 9.59], "O64": [0.79, 3.28, 0.23], "O65": [5.9, 7.36, 6.23], "O66": [2.18, 6.11, 0.66], "O67": [10.77, 6.39, 3.15], "O68": [6.58, 1.52, 6.77], "O69": [6.47, 0.42, 4.32], "O70": [4.89, 1.89, 2.09], "O71": [7.13, 4.95, 10.31], "O72": [6.96, 5.07, 7.14], "O73": [2.68, 8.84, 4.7], "O74": [7.47, 2.58, 9.24], "O75": [2.68, 0.6, 3.01], "O76": [1.42, 9.88, 6.72], "O77": [2.5, 3.5, 5.28], "O78": [9.9, 3.74, 2.1], "O79": [10.26, 10.76, 8.91], "O80": [7.21, 1.38, 1.05], "O81": [5.1, -0.34, 9.29], "O82": [2.03, 6.26, 3.23], "O83": [5.51, 2.39, 11.3], "O84": [0.24, 10.82, 4.57], "O85": [9.04, 3.42, 11.34], "O86": [2.29, 0.83, 6.03], "O87": [9.29, 4.47, 8.9], "O88": [9.38, 9.58, 4.1], "O89": [4.91, 8.66, 11.22], "Si90": [6.12, 2.6, 1.15], "Si91": [6.63, 7.56, 4.73], "Si92": [2.94, 5.83, 10.77], "Si93": [0.93, 11.26, 5.9], "Si94": [3.02, 6.6, 2.03], "Si95": [10.56, 0.88, 8.4], "Si96": [10.17, 2.49, 3.23], "Si97": [5.58, 5.83, 6.78], "Si98": [6.15, 1.7, 5.23], "Si99": [3.16, 2.26, 5.98], "Si100": [2.76, 8.93, 6.3], "Si101": [3.22, 1.8, 2.07], "Si102": [3.91, 9.25, 0.87], "Si103": [1.92, 8.78, 10.65], "Si104": [1.44, 1.59, 11.42], "Si105": [9.08, 8.95, 5.56], "Si106": [8.24, 3.81, 9.94], "Si107": [8.0, 8.72, 10.49], "Si108": [11.24, 5.53, 6.93], "Si109": [9.53, 4.71, 0.82], "Ba110": [8.87, 5.41, 3.88]}}, "gap_in_hse06_ev": 5.53, "gap_in_r2scan_ev": 4.51, "levels": [{"charges": "0/−1", "above_valence_edge_in_hse06_ev": 0.96, "below_conduction_edge_in_hse06_ev": 4.57, "above_valence_edge_in_r2scan_ev": 0.53, "notes_on_hse06": ["Here the spin changes on the atoms beside the Ba, and hardly on the Ba itself."]}], "vertical_levels": [{"from_charge": "0", "to_charge": "−1", "above_valence_edge_in_hse06_ev": 3.1, "below_conduction_edge_in_hse06_ev": 2.44}], "states_in_hse06": [{"charge": "0", "unpaired_electrons": 1, "carriers": "on or beside the defect", "lowest_of_the_charges_tried_at_fermi_levels": "below 0.96 eV", "formation_energy_in_r2scan_ev": 3.77, "bonds_of_the_added_Ba": "O at 2.55, O at 2.64, O at 2.64, O at 2.68, O at 2.69, O at 2.69, O at 2.81, O at 3.09, O at 3.23 Å", "atoms_with_most_spin": [{"atom": "O67", "spin": 0.7, "from_the_added_atom_angstrom": 2.8, "bonds": "La at 2.43, La at 2.56, La at 2.76, Ba at 2.81 Å"}, {"atom": "O34", "spin": 0.28, "from_the_added_atom_angstrom": 4.9, "bonds": "La at 2.27, La at 2.35, La at 2.37 Å"}], "other_minima": [{"uncorrected_energy_over_this_in_hse06_ev": 0.7, "unpaired_electrons": 1}, {"uncorrected_energy_over_this_in_hse06_ev": 0.95, "unpaired_electrons": 1}], "unpaired_electrons_tried_in_either_method": [1], "starts": {"HSE06": 3, "r²SCAN": 10}, "largest_force_ev_per_angstrom": 0.031, "relaxed_positions_of_atoms_that_moved_over_0.15_angstrom": {"La4": [0.52, 7.91, 4.28], "La14": [10.31, 7.93, 0.74], "O23": [6.17, 9.08, 4.05], "O25": [8.35, 9.24, 7.04], "O27": [2.29, 9.63, 0.41], "O33": [9.52, 2.94, 4.58], "O34": [11.81, 8.78, 2.33], "O35": [10.62, 8.52, 6.06], "O41": [10.97, 6.62, 8.19], "O42": [6.37, 6.41, 3.74], "O45": [3.73, 7.98, 1.76], "O54": [4.39, 5.6, 1.93], "O59": [8.26, 7.71, 4.98], "O67": [10.95, 6.65, 2.87], "O69": [6.42, 0.55, 4.21], "O81": [5.17, -0.2, 9.26], "O88": [9.13, 10.12, 4.51], "O89": [4.78, 8.91, 11.08], "Si94": [3.08, 6.5, 1.92], "Ba110": [8.69, 5.35, 3.89]}}, {"charge": "−1", "unpaired_electrons": 0, "lowest_of_the_charges_tried_at_fermi_levels": "above 0.96 eV", "formation_energy_in_r2scan_ev": 4.3, "correction_included_in_hse06_ev": 0.13, "bonds_of_the_added_Ba": "O at 2.60, O at 2.67, O at 2.68, O at 2.68, O at 2.68, O at 2.74, O at 2.76, O at 3.24 Å", "other_minima": [{"uncorrected_energy_over_this_in_hse06_ev": 0.08, "unpaired_electrons": 0}], "unpaired_electrons_tried_in_either_method": [0], "starts": {"HSE06": 2, "r²SCAN": 9}, "largest_force_ev_per_angstrom": 0.016, "relaxed_positions_of_atoms_that_moved_over_0.15_angstrom": {"La2": [4.61, 8.37, 8.61], "La4": [0.36, 7.84, 4.03], "La6": [7.54, 11.1, 7.89], "La10": [9.6, 0.43, 11.75], "La17": [12.37, 11.3, 2.41], "La19": [8.38, 10.61, 3.17], "O25": [8.21, 10.16, 5.87], "O27": [2.35, 9.6, 0.38], "O29": [7.06, 8.43, 8.87], "O33": [9.52, 2.94, 4.56], "O34": [11.93, 9.1, 2.25], "O35": [9.98, 8.38, 6.83], "O41": [11.12, 6.41, 8.35], "O42": [6.34, 6.3, 3.86], "O45": [3.92, 7.9, 1.52], "O46": [9.34, 1.24, 7.55], "O49": [7.19, 8.25, -0.05], "O52": [9.8, 1.06, 2.62], "O54": [4.39, 5.55, 1.93], "O57": [9.31, 10.04, 1.14], "O58": [2.66, 7.66, 7.05], "O59": [7.98, 7.53, 5.5], "O63": [10.67, 1.87, 9.78], "O65": [5.63, 7.39, 6.22], "O67": [11.05, 6.42, 2.84], "O73": [2.67, 8.99, 4.58], "O81": [5.18, -0.15, 9.19], "O82": [2.15, 6.4, 3.08], "O84": [0.07, 11.06, 4.62], "O88": [9.72, 8.88, 4.16], "O89": [4.75, 9.03, 10.88], "Si91": [6.47, 7.6, 4.79], "Si94": [3.14, 6.5, 1.84], "Si102": [3.93, 9.27, 0.68], "Si105": [9.03, 8.81, 5.61], "Si107": [7.9, 8.74, 10.29]}}]}